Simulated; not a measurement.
{"series": "3 layers of H-MoTe₂, stacked as AbA BcB AbA", "what_changes": "the density of added electrons", "about": "These values are gathered from the members' own records, and the series may have further members that aren't given here. A pair of members is compared in the methods that have both. The methods disagree on it if two put it in opposite orders, each by more than any stated margin, and it's otherwise too close to tell if one is within that margin. Signs are counted likewise. A percentage is null where the mean size is within the margin. Agreement between methods doesn't show that they're right.", "quantities": [{"quantity": "the potential's step in the stack, in mV", "methods_and_checks": ["Plane-wave PAW DFT in VASP, for free-standing layers with static nuclei, each in its method's own structure. Each layer's type of structure is assumed, and it may never have been made in that form. A stacking's letters are its planes' sites from the bottom, with capitals for the anions and a space between layers. A step is the electrostatic potential in the vacuum above less that below. With carriers, r²SCAN+rVV10's steps are 38% off those measured in bilayers over one gate, and mostly too high. The atoms are held."], "members": [{"member": "−3×10¹³ electrons/cm²", "r²SCAN+rVV10": 0.0, "rev-vdW-DF2": 0.0, "rev-vdW-DF2 with spin–orbit coupling": 0.0, "LDA": 0.0}, {"member": "−1×10¹³ electrons/cm²", "r²SCAN+rVV10": 0.0, "rev-vdW-DF2": 0.0, "rev-vdW-DF2 with spin–orbit coupling": 0.0, "LDA": 0.0}, {"member": "−0.3×10¹³ electrons/cm²", "r²SCAN+rVV10": 0.0, "rev-vdW-DF2": 0.0, "rev-vdW-DF2 with spin–orbit coupling": 0.0, "LDA": 0.0}, {"member": "0×10¹³ electrons/cm²", "r²SCAN+rVV10": 0.0, "rev-vdW-DF2": 0.0, "rev-vdW-DF2 with spin–orbit coupling": 0.0, "LDA": 0.0}, {"member": "+0.3×10¹³ electrons/cm²", "r²SCAN+rVV10": 0.0, "rev-vdW-DF2": 0.0, "rev-vdW-DF2 with spin–orbit coupling": 0.0, "LDA": 0.0}, {"member": "+1×10¹³ electrons/cm²", "r²SCAN+rVV10": 0.0, "rev-vdW-DF2": 0.0, "rev-vdW-DF2 with spin–orbit coupling": 0.0, "LDA": 0.0}, {"member": "+3×10¹³ electrons/cm²", "r²SCAN+rVV10": 0.0, "rev-vdW-DF2": 0.0, "rev-vdW-DF2 with spin–orbit coupling": 0.0, "LDA": 0.0}], "agreement": {"margin": 0.5, "all methods": {"on_each_member's_sign": {"agree": 0, "disagree": 0, "too_close_to_tell": 7}, "on_each_pair's_order": {"agree": 0, "disagree": 0, "too_close_to_tell": 21}}, "rev-vdW-DF2 against r²SCAN+rVV10": {"on_each_member's_sign": {"agree": 0, "disagree": 0, "too_close_to_tell": 7}, "on_each_pair's_order": {"agree": 0, "disagree": 0, "too_close_to_tell": 21}, "mean_difference": 0.0, "mean_absolute_difference_as_percent_of_the_mean_size": null, "mean_absolute_difference_in_changes_between_members_as_percent_of_their_mean_size": null}, "rev-vdW-DF2 with spin–orbit coupling against r²SCAN+rVV10": {"on_each_member's_sign": {"agree": 0, "disagree": 0, "too_close_to_tell": 7}, "on_each_pair's_order": {"agree": 0, "disagree": 0, "too_close_to_tell": 21}, "mean_difference": 0.0, "mean_absolute_difference_as_percent_of_the_mean_size": null, "mean_absolute_difference_in_changes_between_members_as_percent_of_their_mean_size": null}, "LDA against r²SCAN+rVV10": {"on_each_member's_sign": {"agree": 0, "disagree": 0, "too_close_to_tell": 7}, "on_each_pair's_order": {"agree": 0, "disagree": 0, "too_close_to_tell": 21}, "mean_difference": 0.0, "mean_absolute_difference_as_percent_of_the_mean_size": null, "mean_absolute_difference_in_changes_between_members_as_percent_of_their_mean_size": null}}}]}